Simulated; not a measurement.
{"film": "amorphous InGaZnO₄ (cooled at 3 K/ps)", "defect": "an added O₂ molecule", "series": "O₂ molecules in amorphous InGaZnO₄ (cooled at 3 K/ps), from site to site", "method": "Plane-wave PAW DFT in our DFT code, at the one k-point (¼, ¼, ¼) and at the film's own fixed lattice. r²SCAN found the structures, with the middle of a smooth cutoff at 330 eV in the searches and then at 540 eV. HSE06, DD-PBE0 and HISS are single points at those structures, at 510 eV. DD-PBE0 has 1/ε∞ = 0.275 of exact exchange, by the film's calculated ε∞, and HISS is a double range-separated hybrid. An even number of electrons was relaxed without spin, and then tested for a lower magnetic state in r²SCAN, but not in the hybrids. \"HSE06, relaxed\" is no single point, but has each structure converged again in HSE06. At each charge DFT relaxed starting structures about the site. Where a first round of those gave a form of the wanted sort, with an even number of electrons, a learned potential proposed more. The lowest form of that sort was taken, which needn't be the lowest in the cell. Where hops were searched, it then settled, step by step, into any lower minimum that it reaches with its charge kept, either over less than 0.2 eV or, if that minimum is no hop away, by a way no higher than its lowest hop. The film wasn't annealed about it. The two added O stay bonded: as a molecule at 0, a superoxide at −1 and a peroxide at −2. Unlike other even forms, the molecule was relaxed with spin, as a triplet, and has to keep at least 1.4 of its spin of 2 on its own atoms. Two separate added O may lie lower, and so may the charge −4, as two oxide ions. The first starts lay within about 3.5 Å of the chosen O, and were followed wherever they relaxed to. No dispersion correction was added, which would lower a molecule's energy in the film. Its turning and rattling are treated as harmonic vibrations, which is crude in a wide void. A formation energy has the Fermi level at the same method's conduction edge, counts O from ½O₂ at rest, and has Kumagai and Oba's correction for a charge's images. A level (q/q′) is the Fermi level at which those charges' lowest forms tie. Unless they say otherwise, levels are counted from the same method's conduction edge in the perfect cell, with its atoms at rest, so a positive one is in the band. The valence edge is that cell's highest filled level, and a level under it means that the holes would rather be in the band. Two charges' forms may lie at different places, and what is calculated from both then includes the energy of that move. The edges are from a 2×2×2 mesh through Γ. Electrons that spread over more than a quarter of the atoms are the band's, and give no value. Atoms' charges and spins, lengths and harmonic wavenumbers are r²SCAN's, the last with all but the defect's own atoms held. A free energy adds the ideal gases, those atoms' modes and an O₂'s spin states, less the chosen O's three modes for each O of the film that those atoms include or replace, and no other change in the film's vibrations or edges. To see whether the glass itself had relaxed, each of r²SCAN's forms was undone and relaxed, which can miss a gain. A form one hop away wasn't, and may include one. It's the end of a hop that was recorded, and others may end lower. In, Ga and Zn count as bonded to O, F or N within 2.65, 2.35 and 2.5 Å, and to Cl within 0.35 more. Two anions are bonded within 2.1 Å, or 2.3 with Cl. A metal's count of O leaves out an added O₂. Its bond to O is broken or made if it passes that length by 0.15 Å on both sides. Coordinates are in Å from the middle of the defect's anions, or from the O that has most of a lone hole, as are a form's distances to the chosen site and to other forms. The film's change leaves out any atom that is added or taken out, with its bonds.", "film's_making": "The film is modelled by 8 cubic, periodic and stoichiometric cells of 168 atoms, with no surface and no hydrogen of their own. A learned potential cooled each from a melt, at 3 K/ps from 1,900 to 700 K, at no pressure. r²SCAN relaxed the cells to zero pressure, though a cube keeps a shear stress of about 1 GPa, and aged them: it put a vacancy (neutral, and +2) or a proton at each O, or a hydride beside each metal atom, relaxed, undid that and relaxed again, and kept any form that was over 0.04 eV lower with no O–O or metal–metal bond. A wider search can still find lower ones. A sputtered or ALD film isn't made so, and its structure may differ.", "known_errors": "At 30 sites of ten such defects in three compositions, r²SCAN's search was repeated with up to twice the starts and other random shakes. Of their 55 forms, 51 kept their energy within 0.05 eV. The other four differed by 0.3 to 0.5 eV (20 to 35% of r²SCAN's mean gap), two each way, so a search can miss a lower form. In cells four times as large, relaxed again in r²SCAN at the lower cutoff and with no new search, 55 formation energies moved by 0.13 eV, and 39 levels by 0.12 (root mean squares; both about 9% of that gap). Those of charged added O, of two holes and of two trapped electrons moved by up to 0.5. At the same structures, 16 r²SCAN levels differed in VASP by 0.04 eV, and 47 formation energies by 0.08 (root mean squares; 3 and 6% of that gap). From each method's conduction edge, 27 two-electron levels of added O, and of N, F or Cl in an O's place, lay on average 0.60 eV higher in r²SCAN than in the RPA with G₀W₀'s edge, and 0.42 higher in HSE06 (20 and 14% of G₀W₀'s gap). DD-PBE0's and HISS's differed from the RPA's by 2 and 4% of it (root mean squares).", "lab_check": "No energy or level of this defect in an amorphous film was compared with a measurement, so those and their trends with composition are unchecked. We found no sound measured energy of a peroxide of In, Ga or Zn. In crystals, the enthalpies of making Li₂O₂, SrO₂ and BaO₂ from their metals' oxides and O₂ were compared with measured ones, at 298 K and with r²SCAN's harmonic modes. HSE06's were too high by 0.29 eV for each added O (a root mean square; 49% of their size), which misses our bar of 0.2 eV, DD-PBE0's by 49%, HISS's by 41% and r²SCAN's by 27%. HSE06's changes between metals were off by 17% of the measured changes, within our bar of 50%. HSE06's gap of amorphous InGaZnO₄ is 21% under measured ones, and DD-PBE0's and HISS's are 8 to 9% over.", "cell": {"atoms": "In24 Ga24 Zn24 O96", "side_Å": 12.95, "film's_density_g/cm³": 5.88}, "site": "cell 2, site 127, an O that was chosen beside its cell's widest void", "cell's_gap_eV": {"r²SCAN": 1.56, "HSE06": 2.73, "DD-PBE0": 3.67, "HISS": 3.66, "HSE06, relaxed": 2.78}, "calculated_static_permittivity_in_the_correction": 12.8, "charges": [{"charge": "0", "starting_structures": "28, of which 4 shared their charge with a band, or had another spin on the molecule", "it_is": "a triplet O₂ molecule", "bonds": ["O–O at 1.210 Å"], "its_anions": [{"atom": "O", "its_metals_(and_how_many_O_each_has)": "none", "Bader_charge_e": -0.08, "spin": 0.9}, {"atom": "O", "its_metals_(and_how_many_O_each_has)": "none", "Bader_charge_e": -0.04, "spin": 0.92}], "from_the_chosen_site_Å": 2.54, "film's_change": {"furthest_move": "Zn by 0.53 Å", "move_over_0.5_Å": "1 Zn", "bonds_broken": "1 Zn–O"}, "atoms_within_3.5_Å_xyz": "O -0.50 0.23 -0.26; O 0.50 -0.23 0.26; O 0.06 -2.42 -1.12; O -1.86 -0.29 1.96; O 0.85 0.49 -2.56; Ga -1.84 1.52 1.61; Ga 2.21 1.19 -1.55; O 1.52 2.52 -0.30; Zn -0.21 -0.45 2.98; O -0.10 1.65 2.57; Zn -0.46 2.89 -1.06; O 1.87 -0.83 2.52; O -1.62 2.90 0.44; Zn 1.67 2.28 1.80; O 3.31 0.06 -0.64; In 0.51 -1.56 -2.96; Ga -2.93 0.12 -1.77; O -1.62 -0.70 -3.01", "its_own_atoms'_wavenumbers_cm⁻¹": [1537, 200, 164, 152, 138, 130], "formation_energy_eV": {"r²SCAN": 0.45, "HSE06": 0.9, "DD-PBE0": 0.89, "HISS": 0.84, "HSE06, relaxed": 0.89}, "to_add_for_a_free_energy_eV": {"against": "0.2 bar of O₂", "100 °C": 0.64, "250 °C": 0.87}}, {"charge": "−1", "starting_structures": "14, of which 1 shared their charge with a band, or had another spin on the molecule", "it_is": "a superoxide ion", "bonds": ["O–O at 1.330 Å"], "its_anions": [{"atom": "O", "its_metals_(and_how_many_O_each_has)": "Zn at 2.33 Å (5 O)", "Bader_charge_e": -0.31, "spin": 0.55}, {"atom": "O", "its_metals_(and_how_many_O_each_has)": "Ga at 2.10 Å (5 O), Zn at 2.27 Å (4 O)", "Bader_charge_e": -0.51, "spin": 0.35}], "from_the_chosen_site_Å": 2.87, "film's_change": {"furthest_move": "O by 0.81 Å", "move_over_0.5_Å": "1 O and 1 Zn", "bonds_broken": "1 In–O and 2 Zn–O", "bonds_made": "1 In–O"}, "atoms_within_3.5_Å_xyz": "O 0.50 -0.33 0.29; O -0.50 0.33 -0.29; Ga -1.75 1.26 1.12; Zn 0.01 -0.64 2.55; O -0.03 1.43 2.27; Zn -0.20 2.30 -1.40; O -1.97 -0.49 1.96; Zn 1.44 2.17 1.31; O 0.37 -2.58 -1.39; O 1.75 2.31 -0.63; O 1.11 0.30 -2.83; O -1.30 2.81 0.13; Ga 2.49 0.94 -1.82; Ga -2.55 -0.10 -2.00; O 2.24 -1.00 2.25; Zn -2.81 -1.79 0.85; O -3.30 0.88 -0.45", "its_own_atoms'_wavenumbers_cm⁻¹": [1148, 392, 287, 250, 188, 148], "highest_filled_Kohn–Sham_level,_where_it's_over_the_valence_edge_and_lies_at_the_defect,_from_the_conduction_edge_eV": {"r²SCAN": -0.7, "HSE06": -1.95, "DD-PBE0": -2.92, "HISS": -3.03, "HSE06, relaxed": -1.81}, "formation_energy_eV": {"r²SCAN": 0.09, "HSE06": 0.3, "DD-PBE0": -0.12, "HISS": -0.18, "HSE06, relaxed": 0.26}, "of_which_the_images'_correction_in_r²SCAN_eV": 0.08, "to_add_for_a_free_energy_eV": {"against": "0.2 bar of O₂", "100 °C": 0.7}}, {"charge": "−2", "starting_structures": "40", "it_is": "a peroxide ion", "bonds": ["O–O at 1.491 Å"], "its_anions": [{"atom": "O", "its_metals_(and_how_many_O_each_has)": "Zn at 2.19 Å (3 O), Zn at 2.22 Å (4 O)", "Bader_charge_e": -0.61}, {"atom": "O", "its_metals_(and_how_many_O_each_has)": "Ga at 2.03 Å (4 O), Ga at 2.04 Å (5 O), Zn at 2.32 Å (4 O)", "Bader_charge_e": -0.8}], "from_the_chosen_site_Å": 3.1, "film's_change": {"furthest_move": "Ga by 0.87 Å", "move_over_0.5_Å": "1 Ga, 3 O and 1 Zn", "bonds_broken": "1 In–O, 1 Ga–O and 2 Zn–O", "bonds_made": "2 In–O and 1 Ga–O"}, "atoms_within_3.5_Å_xyz": "O 0.60 -0.28 0.35; O -0.60 0.28 -0.35; Ga -1.78 1.14 1.07; Zn 1.30 1.66 1.10; Zn -0.02 -0.77 2.42; O -0.20 1.29 2.28; Ga -2.00 -0.30 -1.70; Zn -0.23 2.29 -1.43; O -2.02 -0.68 1.91; O 1.73 2.14 -0.81; O -1.31 2.82 0.16; O 1.12 0.07 -2.98; O 0.34 -2.80 -1.52; Ga 2.46 0.74 -1.93; O -3.22 0.74 -0.44; O 2.24 -1.26 2.14; O -1.76 1.44 -2.52", "its_own_atoms'_wavenumbers_cm⁻¹": [839, 467, 346, 336, 293, 235], "highest_filled_Kohn–Sham_level,_where_it's_over_the_valence_edge_and_lies_at_the_defect,_from_the_conduction_edge_eV": {"r²SCAN": -0.71, "HSE06": -1.83, "DD-PBE0": -2.78, "HISS": -2.81, "HSE06, relaxed": -1.77}, "formation_energy_eV": {"r²SCAN": -0.1, "HSE06": -0.05, "DD-PBE0": -0.87, "HISS": -0.9, "HSE06, relaxed": -0.12}, "of_which_the_images'_correction_in_r²SCAN_eV": 0.36, "to_add_for_a_free_energy_eV": {"against": "0.2 bar of O₂", "100 °C": 0.76}}], "between_the_charges'_forms_in_r²SCAN_Å": {"0 and −1": 0.5, "0 and −2": 0.6, "−1 and −2": 0.2}, "levels_from_the_conduction_edge_eV": {"(0/−2)": {"r²SCAN": -0.28, "HSE06": -0.48, "DD-PBE0": -0.88, "HISS": -0.87, "HSE06, relaxed": -0.51}, "(0/−1)": {"r²SCAN": -0.36, "HSE06": -0.6, "DD-PBE0": -1.0, "HISS": -1.02, "HSE06, relaxed": -0.63}, "(−1/−2)": {"r²SCAN": -0.19, "HSE06": -0.35, "DD-PBE0": -0.75, "HISS": -0.72, "HSE06, relaxed": -0.38}}, "correlation_energy_U,_the_second_electron's_level_less_the_first's_eV": {"r²SCAN": 0.17, "HSE06": 0.25, "DD-PBE0": 0.26, "HISS": 0.3, "HSE06, relaxed": 0.25}, "stablest_of_these_charges_at_the_conduction_edge,_before_any_hop": {"r²SCAN": "−2", "HSE06": "−2", "DD-PBE0": "−2", "HISS": "−2", "HSE06, relaxed": "−2"}, "those_methods_agree_on_it": true, "note_on_the_runs": "A run of rough relaxations has up to four, with the time of all and the steps of the longest.", "run_times": ["rough r²SCAN relaxations of a search, in our DFT code, 8 runs (168 to 170 atoms): 53 to 5,055 s each on 8 vCPUs (AMD EPYC, Intel Xeon).", "rough r²SCAN relaxations of a search, in our DFT code, 28 runs (168 to 170 atoms): 145 to 1,770 s each on 4 vCPUs (AMD EPYC, Intel Xeon).", "relaxations with a learned potential, and not DFT, 2 runs (170 atoms): 6 to 9 s each on one shared H100.", "r²SCAN relaxation and single point, in our DFT code (170 atoms): 570 s on 16 vCPUs (AMD EPYC).", "single points in HSE06, DD-PBE0, HISS, with the search for lower states, in our DFT code, 3 runs (170 atoms): 42 to 237 s each on one H100.", "HSE06 relaxation and single point, in our DFT code, 3 runs (170 atoms): 25 to 108 s each on one H100.", "r²SCAN force constants by finite differences, in our DFT code, 4 runs (168 to 170 atoms): 197 to 2,673 s each on 8 vCPUs (AMD EPYC, Intel Xeon).", "r²SCAN relaxation and single point, in our DFT code, 3 runs (168 to 170 atoms): 199 to 1,470 s each on 8 vCPUs (AMD EPYC, Intel Xeon).", "the molecule O₂ in each method, in our DFT code (2 atoms): 256 s on 8 vCPUs (AMD EPYC).", "single points in HSE06, DD-PBE0, HISS, with the search for lower states, in our DFT code (168 atoms): 37 s on one H200.", "HSE06 relaxation and single point, in our DFT code (168 atoms): 25 s on one H200.", "single points in r²SCAN, HSE06, DD-PBE0, HISS, with the search for lower states, in our DFT code (168 atoms): 119 s on one H200.", "single points in HSE06, with the search for lower states, in our DFT code (168 atoms): 41 s on one H200."]}